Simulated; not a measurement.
{"formula": "Ba3Bi2F12", "space_group": "P1", "property": "band gap", "method": {"name": "HSE06, without phonons or spin–orbit coupling, but for the values that name the coupling", "program": "dft", "known_error": "In our tests on 56 compounds of Tl, Pb or Bi, HSE06 without spin–orbit coupling missed the measured gap by 0.5 eV on average, and was usually too wide."}, "notes": ["The change that spin–orbit coupling makes to the gap is from HSE06 made self-consistent with it.", "In our tests on 16 gaps under 4 eV, HSE06 with the coupling was 0.2 eV narrower than measured on average, and it can be 1 eV narrower in an ionic crystal.", "Coordinates of k are in the reciprocal axes of the conventional cell."], "structure": {"cell": {"a": 4.343, "b": 4.384, "c": 17.652, "alpha": 91.47, "beta": 94.93, "gamma": 119.2}, "sites": [["Ba", "1a", 0, 0, 0], ["Ba", "1a", 0.2251, 0.5906, 0.7953], ["Ba", "1a", 0.4513, 0.1849, 0.59], ["Bi", "1a", 0.7597, 0.9112, 0.4059], ["Bi", "1a", 0.8188, 0.4919, 0.2041], ["F", "1a", 0.041, 0.9208, 0.2901], ["F", "1a", 0.0337, 0.9763, 0.1468], ["F", "1a", 0.0159, 0.3897, 0.4735], ["F", "1a", 0.1464, 0.5386, 0.6455], ["F", "1a", 0.3069, 0.6449, 0.9506], ["F", "1a", 0.3222, 0.052, 0.4361], ["F", "1a", 0.3966, 0.6618, 0.2106], ["F", "1a", 0.5317, 0.2366, 0.7447], ["F", "1a", 0.6958, 0.3521, 0.059], ["F", "1a", 0.7839, 0.3122, 0.3302], ["F", "1a", 0.7475, 0.811, 0.537], ["F", "1a", 0.9195, 0.9452, 0.8479]], "relaxed_in": "r²SCAN", "starting_structure": "a calculated one from the Alexandria database"}, "values": {"band_gap_eV": 6.77, "gap_type": "direct", "valence_top_at": "zone-boundary point k = (0.5, 0, −0.5)", "conduction_bottom_at": "zone-boundary point k = (0.5, 0, −0.5)", "least_direct_gap_eV": 6.77, "band_gap_with_spin_orbit_eV": 5.73, "gap_type_with_spin_orbit": "indirect, but nearly direct", "least_direct_gap_with_spin_orbit_eV": 5.76}, "ground_state": {"method": "r²SCAN", "program": "dft", "energy_above_hull_meV_per_atom": 68, "band_gap_eV": 5.87, "band_gap_with_spin_orbit_eV": 4.84, "magnetic_order": "none"}, "run_times": {"this_property": ["HSE06 single point with band energies, 2 runs (17 atoms): 22 s (16 k-points, bands at 3 k-points) and 47 s (30 k-points, bands at 8 k-points) on 16 vCPUs (AMD EPYC).", "HSE06+SOC single point with band energies (17 atoms, 16 k-points, bands at 3 k-points): 3.6 min on 16 vCPUs (AMD EPYC).", "Together these used 75 vCPU-minutes."]}}